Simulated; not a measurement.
{"series": "Ru(C6H6)* → Ru* + C6H6* (C6H6 is benzene, C6H6), on the clean faces of conductors", "what_changes": "the face", "about": "These values are gathered from the members' own records, and the series may have further members that aren't given here. A pair of members is compared in the methods that have both. The methods disagree on it if two put it in opposite orders, each by more than any stated margin, and it's otherwise too close to tell if one is within that margin. Signs are counted likewise. A percentage is null where the mean size is within the margin. Agreement between methods doesn't show that they're right.", "quantities": [{"quantity": "the reaction's energy, in eV", "methods_and_checks": ["Plane-wave PAW DFT. rev-vdW-DF2 made the structures and vibrations, from starts that learned potentials proposed, and r²SCAN+rVV10, optB88-vdW and RPBE are single points on those structures. optB88-vdW is close kin to rev-vdW-DF2, so their agreement shows little, and RPBE has no dispersion, so it binds large fragments too weakly. A star marks what is adsorbed. Each fragment is alone in its cell on a clean face, where a film that grows is crowded and rough. Energies are electronic, with no zero-point energy unless they say so. Against 9 binding energies of H, O and small molecules on Ru, Rh and Ir, derived from measurements, the mean absolute error was 0.33 eV (29% of the mean size) in rev-vdW-DF2, 0.49 (43%) in r²SCAN+rVV10, 0.33 (29%) in optB88-vdW and 0.29 (25%) in RPBE. In rev-vdW-DF2, all of them were too strong. RPBE's error is mostly that of NH₃ and two alkanes, which it binds too weakly or not at all. In rev-vdW-DF2, 7 differences between them of over 0.2 eV (0.61 on average) were 25% off, and 100% had the right sign. So rev-vdW-DF2 missed our pass mark (0.2 eV and 25%, with differences under 50% off and 85% right in sign). Trends between faces are barely tested. No measured case had a halogen, a precursor or a large ligand, or was on Mo or a compound. In all 26 whole reactions that were checked against tabulated enthalpies (of metal halides, carbonyls and RuO₄), all four methods put the way from the gaseous precursor to the film too far uphill, by a mean 1.6 to 1.9 eV a molecule (47% to 57% of the mean size). Their spread doesn't show this error, and how it's shared among the steps is unknown."], "members": [{"member": "CsCl-type RuSi(110)", "rev-vdW-DF2": 1.65, "r²SCAN+rVV10": 1.66, "optB88-vdW": 1.63, "RPBE": 2.06}, {"member": "Ru(0001)", "rev-vdW-DF2": -0.42, "r²SCAN+rVV10": -0.5, "optB88-vdW": -0.25, "RPBE": 0.34}, {"member": "Ru(10-11)", "note": "Ru(C6H6)* has a ring that lies on the slab, and holds its Ru by only one carbon, so it's well on the way to splitting.", "rev-vdW-DF2": -0.4, "r²SCAN+rVV10": -0.41, "optB88-vdW": -0.4, "RPBE": -0.44}, {"member": "Ru(10-15)", "rev-vdW-DF2": 0.19, "r²SCAN+rVV10": 0.2, "optB88-vdW": 0.22, "RPBE": 0.32}, {"member": "RuAl(100)", "rev-vdW-DF2": 1.19, "r²SCAN+rVV10": 1.58, "optB88-vdW": 1.01, "RPBE": 1.22}, {"member": "RuAl(110)", "rev-vdW-DF2": 0.54, "r²SCAN+rVV10": 0.46, "optB88-vdW": 0.67, "RPBE": 1.08}]}, {"quantity": "the barrier, as the rise from the reactants to the highest of them, the top and the products, in eV"}]}